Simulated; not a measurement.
{"formula": "Na3Nd3ZrSe8", "space_group": "R-3m", "property": "effective masses", "method": {"name": "r²SCAN+rVV10 without spin–orbit coupling or phonons, as the bare bands' conductivity masses, averaged over each edge's carriers at 300 K", "program": "Our DFT code and BoltzTraP2 26.3.1", "known_error": "We have no test with 4f electrons in the core, and in our tests against HSE06 with spin–orbit coupling, r²SCAN's mean masses were 8% off for the electrons of 12 semiconductors and 13% off for the holes of nine, which were mostly too light."}, "notes": ["A carrier's mass is the harmonic mean over directions.", "The distance to the next band is the least at one k-point, among the states within 0.1 eV of the edge.", "Real 4f levels, which are left out, can lie within the gap, and then take the place of a band edge.", "Spin–orbit coupling splits a degenerate valence top, and can make the holes' density-of-states mass lighter.", "The remaining notes are on the crystal's structure and ground state.", "Nd is calculated as trivalent, with its 4f electrons held in the core, so their moment and levels are left out. Its PAW file is pslibrary's, regenerated with an added f projector that was set by agreement with VASP.", "The gap in r²SCAN+rVV10 is typically 20 to 30% too narrow, by our tests."], "structure": {"cell": {"a": 8.35, "c": 20.664}, "sites": [["Na", "9d", 0.5, 0, 0.5], ["Nd", "9e", 0.5, 0, 0], ["Zr", "3a", 0, 0, 0], ["Se", "6c", 0, 0, 0.2525], ["Se", "18h", 0.155, 0.845, 0.0759]], "relaxed_in": "r²SCAN+rVV10", "starting_structure": "a calculated one from the Alexandria database"}, "values": {"electron_mass_mₑ": 0.63, "electron_masses_by_direction_mₑ": {"in the ab plane": 0.48, "along c": 1.9}, "electron_density_of_states_mass_mₑ": 0.69, "effective_density_of_conduction_states_at_300_K_per_cm3": 1.4e+19, "conduction_bottom_at": "Γ", "distance_to_the_next_conduction_band_eV": 0.15, "hole_mass_mₑ": 0.94, "hole_masses_by_direction_mₑ": {"in the ab plane": 0.84, "along c": 1.2}, "hole_density_of_states_mass_mₑ": 2.2, "effective_density_of_valence_states_at_300_K_per_cm3": 8.3e+19, "valence_top_at": "Γ", "distance_to_the_next_valence_band_eV": 0.0}, "ground_state": {"method": "r²SCAN+rVV10", "program": "our DFT code", "energy_above_hull_meV_per_atom": 26, "magnetic_order_without_4f_moments": "none"}, "notes_on_the_results": {"notes": ["Two bands meet at the valence top, to within 5 meV."]}, "run_times": {"this_property": ["Our DFT code, r²SCAN+rVV10 single point with band energies (15 atoms, 3×3×3 k-mesh, bands at 19 k-points): 31 s on 4 vCPUs (Intel Xeon).", "Our DFT code, r²SCAN+rVV10 single point with band energies, 5 runs (15 atoms, 3×3×3 k-mesh): from 24 s (bands at 254 k-points) to 47 s (bands at 320 k-points) on 16 vCPUs (Intel Xeon), summing to 2.7 min.", "BoltzTraP2, band interpolation and Boltzmann transport (15 atoms, 7 bands, 579 irreducible k-points): 10 s on 4 vCPUs (Intel Xeon).", "Together these used 46 vCPU-minutes."]}}